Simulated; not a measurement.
{"property": "capture of carriers at a defect's level", "host": "4H-SiC", "formula": "SiC", "space_group": "P6_3mc", "defect": "Ge on a site of Si next to O on a site of C", "symbol": "Ge_Si–O_C", "level": "(+2/+1)", "lies_on": "the hexagonal site of C and the quasi-cubic site of Si", "series": ["Capture at the levels of Ge_Si–O_C in 4H-SiC", "Capture at the (+2/+1) level of Ge_Si in 4H-SiC, alone and with a neighbouring defect", "Capture at the (+2/+1) level of O_C in 4H-SiC, alone and with a neighbouring defect"], "method": "Every value is calculated by DFT, and not measured, in our plane-wave PAW DFT code. Each is under its method's name: the screened hybrid HSE06; DD-r²SCAN, which is r²SCAN with a share of 1/ε∞ = 0.151 of unscreened exact exchange; the middle-range hybrid HISS; or plain r²SCAN, whose gap is too narrow. The cell has 160 sites, on r²SCAN's lattice, with a shifted 2×2×2 k-mesh and smooth cutoffs centred on 510 eV (HSE06 and HISS) and 540 eV (DD-r²SCAN and r²SCAN). Each charge's start came from a search of many sites, shapes and spins in r²SCAN and HSE06, on an earlier build. HSE06 relaxed those starts. To find two states that a downhill path joins, one charge's structure is then given the other charge and relaxed. Each method relaxed both states at those spins, and followed each along the line through the minima, with closed shells kept unpolarised. Lower electronic states were searched for at both minima's structures, and not at the other points. The points take a looser SCF tolerance than the default, which moved a test's energy by under 0.2 meV. Where the carrier leaves its orbital on the defect, the difference of the two curves is extended as a straight line. Levels have Kumagai and Oba's correction (Phys. Rev. B 89, 195205), and count from that method's own band edges. The ions beyond the cell are added, as a second vibration that a point charge displaces, to the relaxation energies, Huang–Rhys factors, light, barriers and cross-sections. Cross-sections follow Alkauskas, Yan and Van de Walle (Phys. Rev. B 90, 075202), on each method's anharmonic curves. All take HSE06's electron–phonon coupling with the bands within 26 meV of the edge, uncorrected for the cell's charge, and a point charge's Sommerfeld factor at HSE06's harmonic mean mass. That analysis is by our own code. There is no spin–orbit coupling, dispersion term, vibrational entropy or narrowing of the gap by vibrations.", "lab_check": {"result": "This kind missed most of the marks that were set before it was compared with measurements. Only its levels passed. The figures are HSE06's, mostly for Si, Ge and GaN, and no gate oxide or silicon nitride was checked.", "levels": "Passed in HSE06 and DD-r²SCAN, and missed in the other two. 55 of 57 were found, and missed by 0.13 eV on average (10% of the gap), and by up to 0.67. DD-r²SCAN's missed by 0.13, HISS's by 0.18 and r²SCAN's by 0.28. Differences within a host missed by 0.14 eV, which is 90% of their mean size, though those over 0.2 eV had the right sign in 93% of pairs. The only three in oxides (Ga₂O₃ and ZnO) were all about 0.4 eV too shallow (34 to 71% of their depth). HSE06's gaps of GaN and AlN are 8% too narrow, and the other hybrids' 5 to 16% too wide. Oxides' gaps may be further off.", "relaxation_energies": "Missed. 20 were too large by 0.17 eV on average (53% of the measured mean), as an offset and not a factor, and the other hybrids' were larger still. In GaN about 0.07 eV of that comes from how the measured ones are defined. Changes within a host were good to 28%, and those over 0.1 eV had the right sign in 96% of pairs. Ten phonon energies were 37% too low, largely as they leave out the ions beyond the cell.", "light": "Missed. All 16 energies were too low, by 0.45 eV on average (17%; DD-r²SCAN's missed by 12% and HISS's by 11%) and by up to 1.3 in ZnO, though changes over 0.2 eV within a host all had the right sign. Ten widths in GaN were within 11% on average, but their order was unreliable.", "cross_sections": "Missed badly. 30 of 44 got a value. The 16 that release under three times their relaxation energy were off by a median factor of 10, and by up to 10⁵. The other 14 were off by a median factor of about 6,000, and by up to 10¹⁰ or more, nearly all too low, as were all 7 at attractive centres.", "barriers": "Missed. The cross-sections' own had a value for only 11, which missed by 0.02 eV on average, or as much as their size. Of the 16 classical barriers on the curves, 8 were under 0.1 eV, and the rest were 0.12 to 2.3 eV. So a high barrier or a small cross-section here doesn't show that the real capture is slow."}, "known_error": "A random sample, of 69 levels of 25 defects, was repeated in HSE06 in a cell about twice as large, at one k-point. In gaps over 2 eV the levels moved by 0.3% of the gap on average, the relaxation energies by 1.5% of their mean and the barriers by 5% of theirs. In narrower gaps those were 1.3%, 7% and 27%, the last mostly in a few cases. Cross-sections typically moved under twofold, but at worst by over 10⁵ (in Ge). By the later, fuller set of those repeats, about one in nine distances between the minima, and one in seven Huang–Rhys factors, moved by 10% or more. Searching 26 crossings in all coordinates changed their barriers by about 20% of their mean, and lowered 5 by over 0.1 eV. In a small cell, VASP's HSE06 repeated 172 sums of the two relaxation energies to 0.3% of their mean in the wider gaps, and to 0.5% in the narrower. In one more it ended in another electronic state, and was 55% higher. A barrier that rests on an extended curve is rough. Searching 61 defects again, with three times the random moves, found a lower state at 7 of their 183 stable charges (4%).", "definitions": "Q is the mass-weighted distance along the straight line from the higher charge's minimum (x = 0) to the lower's (x = 1). A charge's relaxation energy is its energy at the other's structure above its own minimum. Its phonon energy is from the cell's curvature along Q about that minimum, and its Huang–Rhys factor counts the phonons in its relaxation. A barrier on the curves is the least classical energy at which the two states meet, with the carrier at its band's edge. Tunnelling or a crossing off the line can make a real activation energy far lower, and a repulsive centre's field adds to it. Marcus's is (released − λ)²/4λ, for the mean relaxation energy λ, where the two are within twofold. A capture is inverted if it releases more than the final charge's relaxation energy. Light's energies are vertical ones, between the level and that band's edge. They're given where they lie in the gap and both charges keep the carrier on the defect, and don't show that it glows. A width is at half height, for a Gaussian. It takes one vibration along the line for all those in the cell, and so is narrower than they would give wherever soft and stiff ones both take part. A cross-section is for direct capture by many phonons alone, into one final structure, and is the coefficient over √(3kT/m), with the density-of-states mass. It leaves out capture through excited or hydrogen-like states, other vibrations, Auger capture and light, so a real one can be far larger. The carrier is taken to be in its band, though many oxides trap holes by themselves. A host's atom between the sites, with an empty site beside it, has sometimes just swung aside by about 1 Å, with its bonds whole. A small v is a vacancy.", "notes_with_values_in_HSE06_unless_they_name_another_method": ["Some of these results are doubtful; see the notes after them."], "band_gap_eV": {"HSE06": 3.14, "DD-r²SCAN": 3.5, "HISS": 3.68, "r²SCAN": 2.61}, "level_above_valence_band_eV": {"HSE06": 1.85, "DD-r²SCAN": 1.93, "HISS": 2.16, "r²SCAN": 1.42}, "distance_between_the_minima_u½Å": {"HSE06": 1.56, "DD-r²SCAN": 1.62, "HISS": 1.62, "r²SCAN": 1.56}, "longest_move_of_an_atom_Å": {"HSE06": 0.33, "DD-r²SCAN": 0.35, "HISS": 0.34, "r²SCAN": 0.33}, "part_of_each_relaxation_energy_from_ions_beyond_the_cell_eV": 0.09, "states": [{"charge": 2, "net_spin_μB": 0, "structure_in_HSE06": "One Ge lies on a 4-fold site of Si, with 3 C at 1.90 Å and 1 O at 2.24 Å. One O lies on a 4-fold site of C, with 3 Si at 1.93 to 1.95 Å and 1 Ge at 2.24 Å. Those two atoms are 2.24 Å apart.", "relaxation_energy_eV": {"HSE06": 0.69, "DD-r²SCAN": 0.75, "HISS": 0.78, "r²SCAN": 0.68}, "phonon_energy_meV": {"HSE06": 47, "DD-r²SCAN": 47, "HISS": 48, "r²SCAN": 47}, "Huang_Rhys_factor": {"HSE06": 14.0, "DD-r²SCAN": 15.0, "HISS": 15.0, "r²SCAN": 13.0}}, {"charge": 1, "net_spin_μB": 1, "structure_in_HSE06": "One Ge lies on a 4-fold site of Si, with 3 C at 1.93 Å. One O lies 0.49 Å from a 4-fold site of C, with 3 Si at 1.82 to 1.85 Å. Those two atoms are 2.57 Å apart.", "relaxation_energy_eV": {"HSE06": 0.51, "DD-r²SCAN": 0.62, "HISS": 0.66, "r²SCAN": 0.51}, "phonon_energy_meV": {"HSE06": 45, "DD-r²SCAN": 47, "HISS": 49, "r²SCAN": 45}, "Huang_Rhys_factor": {"HSE06": 10.0, "DD-r²SCAN": 12.0, "HISS": 13.0, "r²SCAN": 10.0}}], "electron_capture": {"reaction": "Ge_Si–O_C(+2) + e⁻ → Ge_Si–O_C(+1)", "centre": "attractive", "energy_released_eV": {"HSE06": 1.29, "DD-r²SCAN": 1.57, "HISS": 1.52, "r²SCAN": 1.18}, "barrier_on_the_curves_eV": {"HSE06": "not found, as the level stops moving", "DD-r²SCAN": "not found, as the level stops moving", "HISS": "not found, as the level stops moving", "r²SCAN": "not found, as the level stops moving"}, "Marcus's_barrier_eV": {"HSE06": 0.19, "DD-r²SCAN": 0.28, "HISS": 0.22, "r²SCAN": 0.15}, "emitted_light_eV": {"HSE06": 0.77, "DD-r²SCAN": 0.95, "HISS": 0.86, "r²SCAN": 0.68}, "its_width_at_0_K_eV": {"HSE06": 0.32, "DD-r²SCAN": 0.34, "HISS": 0.36, "r²SCAN": 0.32}, "absorbed_light_that_frees_the_carrier_eV": {"HSE06": 1.98, "DD-r²SCAN": 2.32, "HISS": 2.3, "r²SCAN": 1.87}, "no_cross_section": "The curves give none."}, "hole_capture": {"reaction": "Ge_Si–O_C(+1) + h⁺ → Ge_Si–O_C(+2)", "centre": "repulsive", "energy_released_eV": {"HSE06": 1.85, "DD-r²SCAN": 1.93, "HISS": 2.16, "r²SCAN": 1.42}, "Marcus's_barrier_eV": {"HSE06": 0.64, "DD-r²SCAN": 0.56, "HISS": 0.72, "r²SCAN": 0.29}, "emitted_light_eV": {"HSE06": 1.16, "DD-r²SCAN": 1.18, "HISS": 1.38, "r²SCAN": 0.74}, "its_width_at_0_K_eV": {"HSE06": 0.45, "DD-r²SCAN": 0.46, "HISS": 0.48, "r²SCAN": 0.45}, "absorbed_light_that_frees_the_carrier_eV": {"HSE06": 2.37, "DD-r²SCAN": 2.55, "HISS": 2.82, "r²SCAN": 1.93}, "direct_multiphonon_cross_section_at_300_K_cm²": {"HSE06": 7.4e-22, "DD-r²SCAN": 6.3e-22, "HISS": 3.9e-23, "r²SCAN": 1.8e-19}, "its_range_among_the_hybrids_in_decades": 1.3, "in_HSE06": {"coupling_eV_per_u½Å": 0.027, "coupling_taken_at": "Ge_Si–O_C(+2)", "Sommerfeld_factor_at_300_K": 0.0028, "coefficient_at_300_K_cm³_per_s": 6.8e-15, "cross_section_cm²": {"150 K": 4.3e-23, "450 K": 5.8e-21}, "its_activation_energy_near_300_K_eV": 0.12}}, "agreement_between_methods": {"the_level_lies": {"in the gap's upper half": "HSE06, DD-r²SCAN, HISS and r²SCAN"}, "the_electron's_capture_is": {"inverted": "HSE06, DD-r²SCAN, HISS and r²SCAN"}, "the_hole's_capture_is": {"inverted": "HSE06, DD-r²SCAN, HISS and r²SCAN"}, "range_of_λ_among_the_hybrids_as_percent_of_its_mean": 18}, "atoms_in_HSE06": {"orbital_that_takes_the_carrier": "By Löwdin's projections at x = 0.5 and one k-point, which can make like atoms differ, it has 45% on Ge1 (mostly p) and 9% on O1 (mostly s), and 5% on the half of the atoms that is furthest from the defect.", "bonds_and_near_distances_that_change_most_Å_from_+2_to_+1": ["Ge1–O1 2.236 → 2.567", "Si3–O1 1.948 → 1.824", "Si2–O1 1.933 → 1.844", "Si1–O1 1.930 → 1.847", "Si5–C3 1.914 → 1.864", "C1–Si4 1.912 → 1.868"], "columns": "atom | place at x = 0, in Å from the defect's middle | move to x = 1, in Å | moments at x = 0 and 1, in μB | Bader charges likewise", "nearest_atoms": ["Ge1 | 0.00 1.05 0.37 | 0.01 -0.01 0.02 | 0.00 0.39 | 1.64 1.23", "O1 | 0.00 -1.05 -0.37 | -0.01 -0.30 -0.14 | 0.00 0.10 | -1.64 -1.73", "C1 | 1.60 1.77 -0.35 | 0.02 0.05 0.01 | 0.00 0.04 | -2.48 -2.53", "C2 | -1.60 1.77 -0.35 | -0.01 0.04 0.01 | 0.00 0.04 | -2.48 -2.53", "C3 | 0.00 0.85 2.26 | 0.00 0.05 0.06 | 0.00 0.05 | -2.49 -2.55", "Si1 | 1.61 -1.86 0.32 | -0.03 -0.01 -0.03 | 0.00 0.03 | 2.90 2.91", "Si2 | -1.61 -1.86 0.32 | 0.03 -0.02 -0.03 | 0.00 0.03 | 2.90 2.91", "Si3 | 0.00 -0.93 -2.32 | 0.00 -0.04 0.02 | 0.00 0.02 | 2.89 2.92", "Si4 | 1.55 3.57 0.31 | 0.00 0.01 0.00 | 0.00 0.03 | 2.86 2.87", "Si5 | 0.00 2.67 2.85 | 0.00 0.01 0.01 | 0.00 0.03 | 2.85 2.87"]}, "curves_in_HSE06": {"columns": "x | Q in u½Å | the cell's energy in eV above its own minimum, of Ge_Si–O_C(+2) | of Ge_Si–O_C(+1). Brackets mark a point that the curve leaves out, as one charge's electrons are changing their state there or before it, and a dash one that wasn't obtained.", "points": ["-1.72 | -2.68 | 2.684 | –", "-1.34 | -2.10 | 1.454 | (2.056)", "-0.93 | -1.45 | 0.630 | 1.278", "-0.47 | -0.74 | 0.152 | 0.770", "0.00 | 0.00 | 0.000 | 0.425", "0.25 | 0.39 | 0.040 | 0.268", "0.50 | 0.78 | 0.156 | 0.131", "0.75 | 1.17 | 0.346 | 0.035", "1.00 | 1.56 | 0.606 | 0.000", "1.51 | 2.35 | 1.337 | 0.160", "1.97 | 3.08 | 2.242 | 0.607", "2.47 | 3.86 | 3.429 | 1.400", "3.00 | 4.68 | 4.935 | 2.602"]}, "host_crystal": {"primitive_cell_Å": ["3.0779 0.0000 0.0000", "-1.5390 2.6655 0.0000", "0.0000 0.0000 10.0772"], "supercell_matrix": [[0, 4, 0], [2, -1, -1], [-5, -2, 0]], "nearest_image_Å": 12.3, "means_over_directions_in_r²SCAN": {"optical_permittivity": 6.64, "static_permittivity": 10.0, "mean_longitudinal_optical_phonon_meV": 121}, "masses_of_one_band_and_valley_in_HSE06": {"electron": {"density_of_states": 0.35, "harmonic_mean": 0.34}, "hole": {"density_of_states": 1.6, "harmonic_mean": 0.68}}}, "notes_on_the_results": {"notes_with_values_in_HSE06_unless_they_name_another_method": ["In HSE06, DD-r²SCAN, HISS and r²SCAN the level stops moving along the line before it reaches the conduction band. An excited state, which an extended curve may follow, or other motions could still take it there, so this doesn't show that electrons are captured slowly.", "In HSE06 and DD-r²SCAN the carrier moves to other atoms on the way to the conduction band, and the curves follow it. Its first orbital might still reach the band."]}, "run_times": ["HSE06 relaxation and search for lower electronic states in our DFT code, 3 runs (160 atoms): 26 to 31 s each on one H100.", "HSE06 in our DFT code: both charges' relaxations, the points of both curves, and the searches for lower electronic states (160 atoms): 193 s on one H100.", "HSE06 relaxation of the perfect supercell, and band edges in the primitive cell, in our DFT code (160 atoms): 17 s on one H200.", "HSE06 electron–phonon couplings with the band edges in our DFT code (160 atoms): 145 s on one H100.", "DD-r²SCAN in our DFT code: both charges' relaxations, the points of both curves, and the searches for lower electronic states (160 atoms): 281 s on one H100.", "DD-r²SCAN relaxation of the perfect supercell, and band edges in the primitive cell, in our DFT code (160 atoms): 22 s on one H200.", "HISS in our DFT code: both charges' relaxations, the points of both curves, and the searches for lower electronic states (160 atoms): 407 s on one H100.", "HISS relaxation of the perfect supercell, and band edges in the primitive cell, in our DFT code (160 atoms): 24 s on one H200.", "r²SCAN in our DFT code: both charges' relaxations, the points of both curves, and the searches for lower electronic states (160 atoms): 1,343 s on 32 vCPUs (AMD EPYC 9755).", "r²SCAN relaxation of the perfect supercell, and band edges in the primitive cell, in our DFT code (160 atoms): 27 s on 32 vCPUs (AMD EPYC)."]}